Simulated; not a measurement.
{"formula": "Sr3Zn3Al8", "space_group": "Immm", "property": "electric field gradients and quadrupole couplings", "method": {"name": "r²SCAN", "program": "dft", "known_error": "In our tests on 74 crystals, 83 quadrupole couplings of various elements lay typically 10% from the measured ones, and within 25% four times in five, though small ones can be far off."}, "notes": ["The gradients are for atoms at rest. Vzz is the tensor's principal value of largest size. A coupling is the size of eQVzz/h, for the isotope's tabulated quadrupole moment Q (Stone, IAEA, INDC(NDS)-0833, 2021). A site's number counts its element's sites in the structure's order."], "caution": "Some of these results are doubtful; see the notes after them.", "structure": {"cell": {"a": 4.512, "b": 10.229, "c": 12.902}, "sites": [["Sr", "2a", 0, 0, 0], ["Sr", "4i", 0, 0, 0.3094], ["Zn", "2d", 0.5, 0, 0.5], ["Zn", "4h", 0, 0.2123, 0.5], ["Al", "8l", 0, 0.2809, 0.1315], ["Al", "8l", 0, 0.3634, 0.3379]], "relaxed_in": "r²SCAN", "starting_structure": "a calculated one from the Alexandria database"}, "values": {"sites": {"Sr1": {"Vzz_1e21_V_per_m2": -1.71, "asymmetry": 0.01, "isotope": "87Sr", "quadrupole_coupling_size_MHz": 12.6, "highest_NQR_line_MHz": 2.1}, "Sr2": {"Vzz_1e21_V_per_m2": 1.72, "asymmetry": 0.54, "isotope": "87Sr", "quadrupole_coupling_size_MHz": 12.7, "highest_NQR_line_MHz": 2.06}, "Zn1": {"Vzz_1e21_V_per_m2": -2.87, "asymmetry": 0.82, "isotope": "67Zn", "quadrupole_coupling_size_MHz": 8.47, "highest_NQR_line_MHz": 2.31}, "Zn2": {"Vzz_1e21_V_per_m2": -2.06, "asymmetry": 0.27, "isotope": "67Zn", "quadrupole_coupling_size_MHz": 6.06, "highest_NQR_line_MHz": 1.79}, "Al1": {"Vzz_1e21_V_per_m2": 1.72, "asymmetry": 0.93, "Vzz_axis": "at 74° to its shortest bond (to Al)", "isotope": "27Al", "quadrupole_coupling_size_MHz": 6.1, "highest_NQR_line_MHz": 1.63}, "Al2": {"Vzz_1e21_V_per_m2": 0.61, "asymmetry": 0.22, "Vzz_axis": "at 84° to its shortest bond (to Zn)", "isotope": "27Al", "quadrupole_coupling_size_MHz": 2.17, "highest_NQR_line_MHz": 0.645}}}, "ground_state": {"method": "r²SCAN", "program": "dft", "energy_above_hull_meV_per_atom": 119, "magnetic_order": "none"}, "notes_on_the_results": {"notes": ["By Löwdin's projections, Al1's p orbital along the axis of Vzz holds 0.74 electrons, and the two across it 0.82 each on average; Al2's p orbital along the axis of Vzz holds 0.72 electrons, and the two across it 0.79 each on average. These counts move charge from anions to cations, so they compare only between sites with like neighbours, and to about 0.03 electron. In our tests an imbalance of under 0.2 electron followed the gradient poorly.", "At Sr1, Sr2, Zn1 and Zn2, a coarser mesh of k-points may change the gradient by up to a quarter, or by 0.04 × 10²¹ V/m² where it is small.", "Where the asymmetry is near 1, Vzz's sign and axis say little."]}, "run_times": {"this_property": ["r²SCAN single point with electric field gradients, 2 runs (14 atoms): 6 s (288 k-points) and 8 s (675 k-points) on 16 vCPUs (AMD EPYC).", "r²SCAN single point (14 atoms, 288 k-points): 7 s on 16 vCPUs (AMD EPYC).", "Together these used 5.6 vCPU-minutes."]}}